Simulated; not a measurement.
{"formula": "C4H12Cl4FeN", "space_group": "Pma2", "property": "band gap", "method": {"name": "HSE06, without phonons or spin–orbit coupling", "program": "dft", "known_error": "In our tests on 44 magnetic insulators of 3d metals, HSE06 missed the measured gap, mostly an edge of absorption, by 0.7 eV on average, and was usually too wide."}, "notes": ["Excitations within a partly filled d shell can absorb light far below this gap.", "Coordinates of k are in the reciprocal axes of the conventional cell.", "The remaining notes are on the crystal's structure and ground state.", "r²SCAN+rVV10 can choose the wrong magnetic order, or give one to a crystal that really has none."], "values": {"band_gap_eV": 3.79, "gap_type": "indirect", "valence_top_at": "Γ", "conduction_bottom_at": "zone-boundary point k = (0.5, 0.5, 0.5)", "least_direct_gap_eV": 3.82, "least_direct_gap_at": "zone-boundary point k = (0, 0.5, 0.5)"}, "structure": {"cell": {"a": 13.864, "b": 6.358, "c": 6.192}, "sites": [["N", "2a", 0, 0, 0.0221], ["H", "4d", 0.088, 0.1378, 0.261], ["H", "4d", 0.035, 0.7773, 0.2628], ["H", "4d", 0.0634, 0.8114, 0.7801], ["H", "4d", 0.0465, 0.3138, 0.0582], ["H", "4d", 0.1437, 0.8962, 0.9873], ["H", "4d", 0.1041, 0.0787, 0.7865], ["Fe", "2c", 0.25, 0.5704, 0.4288], ["C", "4d", 0.0266, 0.1824, 0.1618], ["C", "4d", 0.0841, 0.9425, 0.883], ["Cl", "2c", 0.25, 0.4788, 0.088], ["Cl", "2c", 0.25, 0.9185, 0.4412], ["Cl", "4d", 0.1193, 0.4503, 0.5849]], "relaxed_in": "r²SCAN+rVV10", "starting_structure": "a calculated one from the Materials Project"}, "ground_state": {"method": "r²SCAN+rVV10", "program": "dft", "energy_above_hull_meV_per_atom": 70, "band_gap_eV": 2.26, "magnetic_order": "antiferromagnetic"}, "run_times": {"this_property": ["HSE06 single point with band energies (44 atoms, 18 k-points, bands at 6 k-points, spin-polarised): 95 s on 16 vCPUs (Intel Xeon)."]}}